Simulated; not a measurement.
{"formula": "C20H20Cl2N2O4", "space_group": "P-1", "property": "relaxed structure and formation energy", "method": {"name": "r²SCAN+rVV10", "program": "dft", "known_error": "On molecular and organic crystals with hydrogen in our tests, none with a Hubbard U, it put 14 formation energies 0.1 eV per atom below their measured enthalpies, and made volumes 5% too small, on average. Its competing phases and elements may have used any of our builds. Put on one zero, their energies agreed within 0.13 meV per atom in nine of ten, but about one magnetic run in fifty ended in another state."}, "notes": ["The hull is built from a list of measured and predicted phases of these elements, in the same method. Most of those were relaxed by a learned potential and then loosely by DFT, which in a few left the potential's cell as it was.", "The formation energy leaves out zero-point energy, which matters with so much hydrogen, and in our tests those of compounds rich in N–H bonds lay 0.06 to 0.19 eV per atom below their measured enthalpies.", "The cohesive energy is relative to free atoms, and not to free molecules.", "An organic compound can lie far above the hull and still keep, since its bonds change only over high barriers.", "The groups are judged by their atoms' distances, and leave out bonds to metals.", "A label such as C1 counts that element's sites, in the structure's order.", "The formation energy is relative to graphite, H₂ molecules, O₂ molecules, N₂ molecules and Cl₂ molecules.", "Our list of phases has no other structure of this formula, so none was compared."], "caution": "Some of these results are doubtful; see the notes after them.", "structure": {"cell": {"a": 7.494, "b": 8.156, "c": 8.354, "alpha": 66.09, "beta": 80.16, "gamma": 87.01}, "sites": [["C", "2i", 0.0193, 0.2424, 0.0099], ["C", "2i", 0.0764, 0.2613, 0.8228], ["C", "2i", 0.0741, 0.7999, 0.6405], ["C", "2i", 0.1455, 0.2736, 0.1004], ["C", "2i", 0.1563, 0.8089, 0.8995], ["C", "2i", 0.2047, 0.8305, 0.7233], ["C", "2i", 0.3357, 0.3319, 0.0176], ["C", "2i", 0.3788, 0.5411, 0.3701], ["C", "2i", 0.4237, 0.3463, 0.4861], ["C", "2i", 0.4555, 0.6812, 0.396], ["H", "2i", 0.0335, 0.7795, 0.2236], ["H", "2i", 0.0979, 0.8151, 0.5037], ["H", "2i", 0.1132, 0.4007, 0.7339], ["H", "2i", 0.1956, 0.1813, 0.8113], ["H", "2i", 0.194, 0.2682, 0.338], ["H", "2i", 0.2557, 0.8315, 0.9691], ["H", "2i", 0.3381, 0.4634, 0.907], ["H", "2i", 0.3396, 0.8748, 0.6503], ["H", "2i", 0.4021, 0.2398, 0.9619], ["H", "2i", 0.4121, 0.3418, 0.1129], ["O", "2i", 0.2797, 0.561, 0.2597], ["O", "2i", 0.347, 0.2246, 0.4664], ["N", "2i", 0.0942, 0.2503, 0.2703], ["Cl", "2i", 0.4093, 0.9015, 0.2602]], "relaxed_in": "r²SCAN+rVV10", "before_relaxation": {"source": "a measured one from the Crystallography Open Database", "space_group": "P-1", "cell": {"a": 7.63, "b": 8.308, "c": 8.435, "alpha": 65.84, "beta": 80.61, "gamma": 88.28}, "sites": [["C", "2i", 0.0179, 0.2439, 0.0164], ["C", "2i", 0.0721, 0.2637, 0.8294], ["C", "2i", 0.0726, 0.7985, 0.636], ["C", "2i", 0.1444, 0.272, 0.1071], ["C", "2i", 0.1562, 0.8049, 0.8942], ["C", "2i", 0.2032, 0.8269, 0.7186], ["C", "2i", 0.3339, 0.3278, 0.025], ["C", "2i", 0.3803, 0.539, 0.3722], ["C", "2i", 0.4219, 0.3473, 0.4879], ["C", "2i", 0.4588, 0.6791, 0.3954], ["H", "2i", 0.035, 0.768, 0.2197], ["H", "2i", 0.0905, 0.8174, 0.4994], ["H", "2i", 0.1095, 0.3955, 0.7401], ["H", "2i", 0.1786, 0.1836, 0.8145], ["H", "2i", 0.1905, 0.2673, 0.3414], ["H", "2i", 0.2562, 0.8216, 0.9644], ["H", "2i", 0.3357, 0.4578, 0.9263], ["H", "2i", 0.3375, 0.8637, 0.6472], ["H", "2i", 0.3882, 0.2395, 0.9702], ["H", "2i", 0.4093, 0.3349, 0.117], ["O", "2i", 0.2818, 0.5585, 0.2632], ["O", "2i", 0.3444, 0.2263, 0.469], ["N", "2i", 0.0949, 0.2491, 0.2759], ["Cl", "2i", 0.4145, 0.8948, 0.2604]]}}, "values": {"formation_energy_eV_per_atom": -0.224, "energy_above_hull_meV_per_atom": 246, "cohesive_energy_eV_per_atom": 4.9, "band_gap_eV": 1.87, "gap_is_direct": true, "least_direct_gap_eV": 1.87, "density_g_per_cm3": 1.53, "volume_Å3_per_atom": 9.58, "magnetic_order": "none", "covalent_groups_of_non_metals_per_formula_unit": {"C7H10N": 2, "C6Cl2O4": 1}, "dimensions_of_bonding": 0, "is_polar": false, "nearest_neighbours_Å": {"H–N": 1.06, "C–H": 1.08, "C–O": 1.24, "C–N": 1.34, "C–C": 1.38, "C–Cl": 1.75}, "neighbours": {"C1": "3 C (1 at 1.39, 1 at 1.40 and 1 at 1.49 Å)", "C2 and C7": "3 H at 1.09 Å and 1 C at 1.48 to 1.49 Å", "C3": "1 H at 1.08 Å, 1 N at 1.34 Å and 1 C at 1.38 Å (N–C–C 120°)", "C4": "1 N at 1.34 Å and 2 C at 1.40 and 1.48 Å", "C5 and C6": "1 H at 1.08 Å and 2 C at 1.38 to 1.39 Å (C–C–C 118 to 121°)", "C8 and C9": "1 O at 1.24 to 1.25 Å and 2 C at 1.39 to 1.54 Å", "C10": "2 C at 1.39 and 1.41 Å (124° apart) and 1 Cl at 1.75 Å", "H1, H2, H3, H4, H6, H7, H8, H9 and H10": "1 C at 1.08 to 1.09 Å", "H5": "1 N at 1.06 Å, facing 1 O at 1.63 Å (N–H···O 161°)", "O1 and O2": "1 C at 1.24 to 1.25 Å", "N": "1 H at 1.06 Å and 2 C at 1.34 Å (C–N–C 124°)", "Cl": "1 C at 1.75 Å"}, "lowest_mixture_of_other_formulas": [{"formula": "C", "share_of_atoms": 0.396}, {"formula": "H2O", "space_group": "R-3", "share_of_atoms": 0.25, "formation_energy_eV_per_atom": -1.067, "structure_is_from": "the Materials Project"}, {"formula": "NH4Cl", "space_group": "P-43m", "share_of_atoms": 0.25, "formation_energy_eV_per_atom": -0.706, "structure_is_from": "the Materials Project"}, {"formula": "CH4", "space_group": "I-43m", "share_of_atoms": 0.104, "formation_energy_eV_per_atom": -0.258, "structure_is_from": "the Materials Project"}], "energy_above_that_mixture_meV_per_atom": 246}, "measured": ["Measured at 100 K: a = 7.630 Å, b = 8.308 Å, c = 8.435 Å, α = 65.84°, β = 80.61° and γ = 88.28° (Sovago et al., CrystEngComm, 2016; COD 7225669). The relaxed volume is 4.4% smaller. In the measured cell, the relaxed fractional coordinates put every atom but H within 0.07 Å of its measured place, and every H within 0.15 Å. A measured place of H is often rough, above all where it was found with X-rays, which hardly see H and put it too near the atom that it is bonded to.", "Measured: volume 10.02 Å³/atom (100 K, diffraction)."], "notes_on_the_results": {"notes": ["DFT reaches this structure both by itself and after a learned potential has taken the relaxation's first steps. No distortion of lower symmetry was looked for, except any that an order of spins or orbitals brings, so the crystal may be unstable against one.", "The strongest bonds, judged by their lengths, form separate C₇H₁₀N and C₆O₄Cl₂ groups, and the shortest contact between those is H–O at 1.63 Å. Between atoms other than H it is O–N at 2.66 Å.", "No moments survive from a start with parallel spins.", "The band gap is direct, at the zone-boundary point k = (0.5, −0.5, 0). The valence bands are as high at the zone-boundary point k = (0, 0.5, 0), to within 0.01 eV. The conduction bands are as low at the zone-boundary point k = (0, 0.5, 0.5), to within 0.01 eV. Here k is in the reciprocal axes of the conventional cell.", "In our tests on crystals of molecules, so narrow a gap in r²SCAN+rVV10 was typically 25 to 40% narrower than HSE06's, which may itself be too narrow."]}, "run_times": {"relaxation_and_ground_state": ["The learned potential PET-MAD, first guess at the structure, which DFT may not use (48 atoms): 33 s on 4 vCPUs (AMD EPYC).", "r²SCAN+rVV10 single point, 2 runs (48 atoms, 3×3×3 k-mesh, spin-polarised): 9 to 10 s each on 16 vCPUs (AMD EPYC).", "r²SCAN+rVV10 relaxation, 5 runs (48 atoms): from 9 s (3×3×3 k-mesh, 2 steps) to 40 s (3×3×3 k-mesh, 16 steps) on 16 vCPUs, summing to 1.7 min.", "r²SCAN+rVV10 single point with band energies, 3 runs (48 atoms, 3×3×3 k-mesh): from 7 s (bands at 15 k-points) to 28 s (bands at 106 k-points) on 16 vCPUs, summing to 52 s.", "Together these used 49 vCPU-minutes."]}}